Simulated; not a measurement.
{"formula": "SrNi3Rh4O12", "space_group": "Im-3", "property": "band gap", "method": {"name": "HSE06, without phonons or spin–orbit coupling", "program": "dft", "known_error": "In our tests HSE06 and r²SCAN disagreed on which magnets are half-metals, as on Co₂MnSi and Co₂FeSi, and we have no test of one spin's gap against measurement."}, "notes": ["HSE06 exaggerates a metal's splitting of the spins, and can make a half-metal of one that really has no such gap, or no moments.", "The calculation keeps the crystal's symmetry, so it could miss a gap that needs orbitals or charges to order, or atoms to pair.", "Spin–orbit coupling, which is left out, can open a gap in a partly filled 4d or 5d shell.", "The remaining notes are on the crystal's structure and ground state.", "r²SCAN+U can choose the wrong magnetic order, or give one to a crystal that really has none."], "caution": "Some of these results are doubtful; see the notes after them.", "structure": {"cell": {"a": 7.464}, "sites": [["Sr", "2a", 0, 0, 0], ["Ni", "6b", 0, 0.5, 0.5], ["Rh", "8c", 0.25, 0.25, 0.25], ["O", "24g", 0, 0.1777, 0.3117]], "relaxed_in": "r²SCAN+U (U = 2.4 eV on Ni)", "starting_structure": "a calculated one from the Open Quantum Materials Database"}, "values": {"band_gap_eV": 0.0, "gap_of_one_spin_eV": 0.97, "sizes_of_the_largest_moments_within_atomic_spheres_μB": {"Ni": 1.15}}, "ground_state": {"method": "r²SCAN+U", "program": "dft", "energy_above_hull_meV_per_atom": 87, "band_gap_eV": 0.0, "magnetic_order": "ferrimagnetic", "kind_of_order_is_decided_in_this_method": false}, "notes_on_the_results": {"notes": ["It is a half-metal in HSE06: the majority spin has a gap of 0.97 eV, with the Fermi level about 0.4 eV above the gap's lower edge.", "In r²SCAN+U it is a half-metal too.", "HSE06's run for the gap ends with other moments than the ground state's: the net moment per formula unit goes from 2.00 to 4.00 μB.", "The remaining notes are on the crystal's structure and ground state.", "The magnetic order is undecided, since the lowest states are too close to rank with confidence.", "The crystal comes out as a metal with its U, which suits insulators: a U favours moments, and an order of charges or orbitals that would open a gap can be missed.", "The ground state leaves out spin–orbit coupling, which is strong on Rh, and can change or remove the moments, and with them the order and any gap."]}, "run_times": {"this_property": ["HSE06 single point with band energies (20 atoms, 5×5×5 k-mesh, bands at 8 k-points, spin-polarised): 2.0 min on 16 vCPUs (AMD EPYC).", "HSE06 single point with band energies (20 atoms, 5×5×5 k-mesh, bands at 8 k-points, spin-polarised): 66 s on 32 vCPUs (AMD EPYC).", "PBEsol+U single point, 2 runs (20 atoms, 3×3×3 k-mesh, spin-polarised): 7 to 9 s each on 4 vCPUs.", "PBEsol+U search for the lowest filling of the orbitals (20 atoms, 3×3×3 k-mesh, spin-polarised, light settings): 2.0 min on 4 vCPUs (AMD EPYC).", "Together these used 76 vCPU-minutes."]}}